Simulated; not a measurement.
{"formula": "ZrMoCr", "space_group": "Imma", "property": "relaxed structure and formation energy", "method": {"name": "r²SCAN", "program": "dft", "known_error": "On magnetic metals in our tests, it missed measured formation enthalpies by 0.08 eV per atom and volumes by 2% on average. Its competing phases and elements may have used any of our builds. Put on one zero, their energies agreed within 0.13 meV per atom in nine of ten, but about one magnetic run in fifty ended in another state."}, "notes": ["A learned potential took the relaxation's first steps, and DFT finished it. No distortion of lower symmetry was looked for, except any that an order of spins or orbitals brings, so the crystal may be unstable against one.", "The hull is built from a list of measured and predicted phases of these elements, in the same method. Most of those were relaxed by a learned potential and then loosely by DFT, which in a few left the potential's cell as it was.", "In our tests the cohesive energies of 22 transition metals missed by 0.4 eV per atom on average, and a compound carries its elements' errors in proportion.", "The states at the Fermi level are averaged over about 0.1 eV.", "The formation energy is relative to ω-Zr (lower in r²SCAN than its usual form), bcc Mo and antiferromagnetic bcc Cr.", "Our list of phases has no other structure of this formula, so none was compared.", "The relaxed crystal is itself among the listed phases, one from the Materials Project.", "r²SCAN puts the magnetic metals Cr, Fe and Co too low in energy beside many of their compounds, so one that has been made can seem unstable, most of all where that element is among its competing phases. In our tests, the formation energies of CoSb, Co₂P, Zr₂Co, HfCo₂, FeGe, FeSi and Cr₃Si lay about 0.1 to 0.2 eV per atom above measured ones, but those of Pt's alloys with Cr or Fe (CrPt₃, FePt, FePt₃ and Fe₃Pt) lay about as far below.", "r²SCAN can give a metal moments that are too large, or that the real one lacks, and can choose the wrong order."], "values": {"formation_energy_eV_per_atom": 0.006, "energy_above_hull_meV_per_atom": 71, "cohesive_energy_eV_per_atom": 4.93, "band_gap_eV": 0.0, "states_at_fermi_level_per_eV_per_atom": 0.55, "unenhanced_sommerfeld_coefficient_mJ_per_K2_per_mol_of_atoms": 1.3, "density_g_per_cm3": 7.71, "volume_Å3_per_atom": 17.18, "magnetic_order": "antiferromagnetic", "kind_of_order_is_decided_in_this_method": true, "net_moment_μB_per_formula_unit": 0.0, "dimensions_of_bonding": 3, "is_polar": false, "nearest_neighbours_Å": {"Mo–Mo": 2.59, "Cr–Cr": 2.61, "Zr–Cr": 3.05}, "neighbours": {"Zr": "6 Cr (4 at 3.05 and 2 at 3.14 Å), 6 Mo (4 at 3.07 and 2 at 3.14 Å) and 4 Zr (2 at 3.21 and 2 at 3.23 Å)", "Mo": "2 Mo at 2.59 Å, 4 Cr at 2.65 Å and 6 Zr (4 at 3.07 and 2 at 3.14 Å) [icosahedron]", "Cr": "2 Cr at 2.61 Å, 4 Mo at 2.65 Å and 6 Zr (4 at 3.05 and 2 at 3.14 Å) [icosahedron]"}, "lowest_mixture_of_other_formulas": [{"formula": "ZrMo2", "space_group": "Fd-3m", "share_of_atoms": 0.5, "formation_energy_eV_per_atom": -0.13, "structure_is_from": "the Materials Project"}, {"formula": "Cr", "share_of_atoms": 0.333}, {"formula": "Zr", "share_of_atoms": 0.167}], "energy_above_that_mixture_meV_per_atom": 71}, "structure": {"cell": {"a": 5.221, "b": 5.179, "c": 7.623}, "sites": [["Zr", "4e", 0, 0.25, 0.6249], ["Mo", "4a", 0, 0, 0], ["Cr", "4c", 0.25, 0.25, 0.25]], "relaxed_in": "r²SCAN", "before_relaxation": {"source": "a calculated one from the Materials Project", "space_group": "Imma", "cell": {"a": 5.187, "b": 5.314, "c": 7.37}, "sites": [["Zr", "4e", 0, 0.25, 0.623], ["Mo", "4a", 0, 0, 0], ["Cr", "4c", 0.25, 0.25, 0.25]]}}, "run_times": {"relaxation_and_ground_state": ["The learned potential PET-OMat, first guess at the structure, which DFT may not use (6 atoms): 9 s on 4 vCPUs (AMD EPYC).", "r²SCAN single point, 2 runs (6 atoms): 15 s (108 k-points, spin-polarised) and 23 s (10×10×10 k-mesh) on 4 vCPUs (Intel Xeon Platinum 8259CL).", "r²SCAN relaxation, 2 runs (6 atoms): 5 s (7×7×7 k-mesh, 6 steps) and 7 s (10×10×10 k-mesh, 4 steps) on 16 vCPUs (AMD EPYC).", "r²SCAN single point, 7 runs (6 atoms, light settings): from 10 s (8×8×8 k-mesh) to 24 s (432 k-points, spin-polarised) on 4 vCPUs (AMD EPYC), summing to 2.2 min.", "r²SCAN single point, 20 runs (spin-polarised): from 8 s (12 atoms, 240 k-points, light settings) to 44 s (24 atoms, 128 k-points, light settings) on 16 vCPUs (AMD EPYC), summing to 7.0 min.", "r²SCAN single point, 2 runs (6 atoms, spin-polarised, light settings): 30 s (400 k-points) and 32 s (432 k-points) on 4 vCPUs (AMD EPYC).", "r²SCAN relaxation, 6 runs (spin-polarised): from 8 s (6 atoms, 7×7×7 k-mesh, 2 steps) to 25 s (12 atoms, 200 k-points, 7 steps) on 16 vCPUs (AMD EPYC), summing to 1.9 min.", "r²SCAN single point with band energies (12 atoms, 480 k-points, bands at 205 k-points, spin-polarised): 36 s on 16 vCPUs (AMD EPYC).", "Together these used 2.9 vCPU-hours."]}}